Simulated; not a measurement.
{"formula": "LiGeTaO5", "space_group": "P2_1/c", "property": "Bader charges", "method": {"name": "r²SCAN, with Bader's analysis of the density", "program": "our DFT code", "known_error": "In our tests on over 100 crystals, our DFT code's and VASP's mean charges of an element differed by 0.01 e in the median, and by about 0.3 e at most, in perchlorates, where our DFT code's match a calculation with all the electrons."}, "notes": ["Sites are numbered by element in the order of the structure's list, and are given only where an element's atoms differ by 0.05 e or more.", "A Bader charge is not an oxidation state: in a salt it's usually smaller, and in an alloy it also counts how the atoms share the space.", "Our own script averages the atoms' charges, and gives any maximum of the density on a bond between two like atoms of a non-metal or metalloid to those atoms.", "The values leave out spin–orbit coupling.", "The remaining notes are on the crystal's structure and ground state.", "In a wide-gap oxide of Ti, V, Nb, Ta, Mo or W, the gap in r²SCAN is typically 0 to 15% below the measured edge of absorption, by our tests."], "values": {"mean_charges_e": {"Li": 0.91, "Ge": 2.52, "Ta": 3.11, "O": -1.31}, "charges_of_unlike_sites_e": {"O1": -1.32, "O2": -1.33, "O3": -1.27, "O4": -1.29, "O5": -1.32}, "mean_basin_volumes_Å3": {"Li": 3.3, "Ge": 7.9, "Ta": 8.9, "O": 16.0}}, "structure": {"cell": {"a": 7.597, "b": 8.067, "c": 7.535, "beta": 119.61}, "sites": [["Li", "4e", 0.25, 0.0585, 0.4551], ["Ge", "4e", 0.2498, 0.1126, 0.0082], ["Ta", "4e", 0.2495, 0.7411, 0.2421], ["O", "4e", 0.0516, 0.2443, 0.3994], ["O", "4e", 0.2456, 0.511, 0.6959], ["O", "4e", 0.2515, 0.5129, 0.3204], ["O", "4e", 0.2512, 0.6809, 0.9993], ["O", "4e", 0.449, 0.2451, 0.6005]], "relaxed_in": "r²SCAN", "starting_structure": "a measured one from the Crystallography Open Database"}, "ground_state": {"method": "r²SCAN", "program": "our DFT code", "energy_above_hull_meV_per_atom": 5, "magnetic_order": "none"}, "run_times": {"this_property": ["Our DFT code, r²SCAN single point with Bader charges (32 atoms, 90 k-points): 25 s on 16 vCPUs (AMD EPYC)."]}}